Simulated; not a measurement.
{"formula": "Ba4AgGaS6", "space_group": "P2_1/c", "property": "spin–orbit splittings at the band edges", "method": {"name": "r²SCAN with spin–orbit coupling", "program": "dft", "known_error": "In our tests on 11 semiconductors with no atom heavier than tellurium, r²SCAN's split-off energies were typically 5% under the measured ones (in Carrier and Wei, arXiv:cond-mat/0403409), while its gaps are usually too narrow, and its spin splittings have had only one test against measurement (Sakano et al., arXiv:1205.3005)."}, "notes": ["The bands, and so the gap, were made self-consistent with spin–orbit coupling, with no atom moved.", "The crystal has an inversion, which with time reversal keeps every level twofold, so no band's spins are split.", "The remaining notes are on the crystal's structure and ground state.", "r²SCAN+rVV10 puts Cu's and Ag's filled d levels too high, so such a compound's gap is typically 0.6 to 1.1 eV too narrow, and can close."], "structure": {"cell": {"a": 8.636, "b": 8.776, "c": 17.66, "beta": 104.19}, "sites": [["Ag", "4e", 0.0594, 0.1281, 0.3657], ["Ba", "4e", 0.098, 0.7486, 0.4593], ["Ba", "4e", 0.2192, 0.5804, 0.7125], ["Ba", "4e", 0.2573, 0.0798, 0.7871], ["Ba", "4e", 0.3946, 0.2389, 0.0428], ["Ga", "4e", 0.4446, 0.6271, 0.1349], ["S", "4e", 0.0154, 0.691, 0.2812], ["S", "4e", 0.0962, 0.1125, 0.9328], ["S", "4e", 0.2004, 0.5019, 0.1012], ["S", "4e", 0.3477, 0.0011, 0.3983], ["S", "4e", 0.4129, 0.6374, 0.5758], ["S", "4e", 0.4916, 0.1768, 0.2335]], "relaxed_in": "r²SCAN+rVV10", "starting_structure": "a guess, made by putting other elements into another crystal's structure, and relaxing or resizing it with learned potentials"}, "values": {"r²SCAN_gap_without_the_coupling_eV": 2.29, "r²SCAN_gap_with_the_coupling_eV": 2.29, "valence_top_at": "Γ", "conduction_bottom_at": "Γ", "valence_spin_splitting_meV": 0, "valence_spin_splitting_coefficient_α_eV_Å": 0, "conduction_spin_splitting_meV": 0, "conduction_spin_splitting_coefficient_α_eV_Å": 0}, "ground_state": {"method": "r²SCAN+rVV10", "program": "dft", "energy_above_hull_meV_per_atom": 0, "magnetic_order": "none"}, "notes_on_the_results": {"notes": ["Without the coupling, neither edge is a threefold level that lies clear of the other bands, so no split-off energy is given."]}, "run_times": {"this_property": ["r²SCAN single point, 2 runs (48 atoms): 14 s (12 k-points) and 28 s (36 k-points) on 16 vCPUs (AMD EPYC).", "r²SCAN single point with band energies, 2 runs (48 atoms, 12 k-points): 22 s (bands at 11 k-points) and 44 s (bands at 36 k-points) on 16 vCPUs (AMD EPYC).", "r²SCAN+SOC single point with band energies (48 atoms, 12 k-points, with a search for the band edges over many further k-points): 2.0 min on 16 vCPUs (AMD EPYC).", "Together these used 61 vCPU-minutes."]}}